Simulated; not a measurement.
{"formula": "Mg2FeGe2", "space_group": "C2/m", "property": "relaxed structure and formation energy", "method": {"name": "r²SCAN", "program": "dft", "known_error": "On magnetic metals in our tests, it missed measured formation enthalpies by 0.08 eV per atom and volumes by 2% on average. Its competing phases and elements may have used any of our builds. Put on one zero, their energies agreed within 0.13 meV per atom in nine of ten, but about one magnetic run in fifty ended in another state."}, "notes": ["A learned potential took the relaxation's first steps, and DFT finished it. No distortion of lower symmetry was looked for, except any that an order of spins or orbitals brings, so the crystal may be unstable against one.", "The hull is built from a list of measured and predicted phases of these elements, in the same method. Most of those were relaxed by a learned potential and then loosely by DFT, which in a few left the potential's cell as it was.", "In our tests the cohesive energies of 22 transition metals missed by 0.4 eV per atom on average, and a compound carries its elements' errors in proportion.", "The states at the Fermi level are averaged over about 0.1 eV.", "A label such as Mg1 counts that element's sites, in the structure's order.", "The formation energy is relative to hcp Mg, ferromagnetic bcc Fe and diamond Ge.", "Our list of phases has no other structure of this formula, so none was compared.", "r²SCAN puts the magnetic metals Cr, Fe and Co too low in energy beside many of their compounds, so one that has been made can seem unstable, most of all where that element is among its competing phases. In our tests, the formation energies of CoSb, Co₂P, Zr₂Co, HfCo₂, FeGe, FeSi and Cr₃Si lay about 0.1 to 0.2 eV per atom above measured ones, but those of Pt's alloys with Cr or Fe (CrPt₃, FePt, FePt₃ and Fe₃Pt) lay about as far below.", "r²SCAN can give a metal moments that are too large, or that the real one lacks, and can choose the wrong order."], "caution": "Some of these results are doubtful; see the notes after them.", "structure": {"cell": {"a": 9.952, "b": 4.158, "c": 9.634, "beta": 118.61}, "sites": [["Mg", "4i", 0.0001, 0, 0.171], ["Mg", "4i", 0.1861, 0, 0.6015], ["Fe", "4i", 0.2784, 0, 0.1354], ["Ge", "4i", 0.3499, 0, 0.9271], ["Ge", "4i", 0.4795, 0, 0.6224]], "relaxed_in": "r²SCAN", "before_relaxation": {"source": "a calculated one from the Alexandria database", "space_group": "C2/m", "cell": {"a": 9.898, "b": 4.102, "c": 9.683, "beta": 118.4}, "sites": [["Mg", "4i", 0.0024, 0, 0.1698], ["Mg", "4i", 0.1887, 0, 0.6038], ["Fe", "4i", 0.2775, 0, 0.1294], ["Ge", "4i", 0.3484, 0, 0.9281], ["Ge", "4i", 0.4894, 0, 0.629]]}}, "values": {"formation_energy_eV_per_atom": -0.106, "energy_above_hull_meV_per_atom": 125, "cohesive_energy_eV_per_atom": 3.27, "band_gap_eV": 0.0, "states_at_fermi_level_per_eV_per_atom": 0.31, "unenhanced_sommerfeld_coefficient_mJ_per_K2_per_mol_of_atoms": 0.72, "density_g_per_cm3": 4.74, "volume_Å3_per_atom": 17.5, "magnetic_order": "antiferromagnetic", "kind_of_order_is_decided_in_this_method": true, "net_moment_μB_per_formula_unit": 0.0, "dimensions_of_bonding": 3, "is_polar": false, "nearest_neighbours_Å": {"Fe–Ge": 2.36, "Mg–Ge": 2.76}, "neighbours": {"Mg1": "7 Ge at 2.82 to 3.14 Å, 4 Fe (3 at 2.93 and 1 at 2.95 Å) and 4 Mg (1 at 3.29, 1 at 3.48 and 2 at 3.51 Å)", "Mg2": "6 Ge at 2.76 to 3.00 Å, 2 Fe at 3.17 Å and 6 Mg (1 at 3.26, 3 at 3.48 and 2 at 3.51 Å)", "Fe": "4 Ge (2 at 2.36, 1 at 2.42 and 1 at 2.43 Å), 6 Mg (3 at 2.93, 1 at 2.95 and 2 at 3.17 Å) and 2 Fe at 3.17 Å", "Ge1": "3 Fe (2 at 2.36 and 1 at 2.43 Å), 1 Ge at 2.62 Å and 6 Mg at 2.76 to 3.14 Å", "Ge2": "1 Fe at 2.42 Å, 1 Ge at 2.58 Å and 7 Mg at 2.82 to 3.00 Å"}, "lowest_mixture_of_other_formulas": [{"formula": "Mg2Ge", "space_group": "Fm-3m", "share_of_atoms": 0.6, "formation_energy_eV_per_atom": -0.351, "structure_is_from": "the Materials Project"}, {"formula": "Fe3Ge", "space_group": "Pm-3m", "share_of_atoms": 0.267, "formation_energy_eV_per_atom": -0.075, "structure_is_from": "the Materials Project"}, {"formula": "Ge", "share_of_atoms": 0.133}], "energy_above_that_mixture_meV_per_atom": 125}, "notes_on_the_results": {"notes": ["In its magnetic order, a distortion strains the crystal by up to 0.5% and shifts atoms by up to 0.03 Å, which is averaged out in the structure that is given."]}, "run_times": {"relaxation_and_ground_state": ["The learned potential PET-OMat, first guess at the structure, which DFT may not use (10 atoms): 8 s on 4 vCPUs (Intel Xeon).", "r²SCAN single point, 2 runs (10 atoms): 12 s (240 k-points, light settings) and 14 s (64 k-points, spin-polarised) on 4 vCPUs (AMD EPYC).", "r²SCAN single point, 25 runs (spin-polarised): from 9 s (10 atoms, 240 k-points, light settings) to 46 s (20 atoms, 270 k-points) on 16 vCPUs (AMD EPYC), summing to 6.6 min.", "r²SCAN relaxation, 3 runs (spin-polarised): from 26 s (10 atoms, 240 k-points, 7 steps) to 69 s (20 atoms, 128 k-points, 6 steps) on 16 vCPUs (AMD EPYC), summing to 2.0 min.", "r²SCAN single point with band energies (20 atoms, 270 k-points, bands at 364 k-points, spin-polarised): 2.2 min on 16 vCPUs (AMD EPYC).", "Together these used 3.0 vCPU-hours."]}}